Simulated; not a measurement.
{"formula": "CsCdAuS2", "space_group": "Cmme", "property": "an insulator's gap by GW with its levels iterated, and r²SCAN's screening held", "method": {"name": "evGW₀, starting from the crystal as relaxed in r²SCAN+rVV10", "program": "VASP 6.6.1; our DFT code", "as_run": ["evGW₀, by VASP on top of our DFT code's G₀W₀, on the structure that r²SCAN+rVV10 relaxed in our DFT code, without spin–orbit coupling or phonons. The levels in G are iterated, while the orbitals and the screening stay r²SCAN's."], "by_quantity": ["band gap, least direct gap: evGW₀"], "in_general": "The quasiparticle levels are put back into the Green's function until they reproduce themselves, while the orbitals and the screening stay r²SCAN's. That suits s and p semiconductors, and fails where r²SCAN's bands are poor. Spin–orbit coupling and phonons are left out. On nine simple solids it missed measured gaps, with phonons' effect removed, by 0.1 eV on average and 0.4 at worst. Our DFT code calculates the first step and VASP the further cycles. Our own scripts extrapolate the first step in plane waves and k-points, add the cycles' change, and interpolate onto denser bands."}, "notes": ["evGW₀, by VASP on top of our DFT code's G₀W₀, on the structure that r²SCAN+rVV10 relaxed in our DFT code, without spin–orbit coupling or phonons. The levels in G are iterated, while the orbitals and the screening stay r²SCAN's."], "structure": {"cell": {"a": 6.532, "b": 13.949, "c": 6.056}, "sites": [["Cs", "4g", 0, 0.25, 0.2713], ["Cd", "4a", 0.25, 0, 0], ["Au", "4d", 0, 0, 0.5], ["S", "8m", 0, 0.1103, 0.7869]], "relaxed_in": "r²SCAN+rVV10", "starting_structure": "a measured one from the Crystallography Open Database"}, "values": {"band_gap_by_evGW₀_in_eV": 3.82, "least_direct_gap_by_evGW₀_in_eV": 4.09}, "notes_on_the_results": {"notes": ["Band gap by evGW₀: 3.82 eV, indirect, from the zone-boundary point k = (0, 0, 0.5) to a point near k = (0, 0, 0.11). The least direct gap is 4.09 eV, at the zone-boundary point k = (0, 1, 0). Here k is in the reciprocal axes of the conventional cell.", "Between the two edge states r²SCAN gives a gap of 2.62 eV, one step of GW from it gives 3.65 and evGW₀ gives 3.82.", "One step keeps only the share Z of the correction, 0.78 at the top and 0.82 at the bottom, and iterating the levels restores part of the rest.", "Convergence: the first step is our DFT code's, extrapolated in its k-mesh and basis, with a remainder that is fitted to higher cutoffs in small cells. What the cycles add to it is VASP's, on 8 k-points with the screening cut off at 100 eV. The numerical error is about ±0.10 eV, its largest part from the first step's extrapolations."], "on_the_method": {"caveats": ["The numerical error is about ±0.10 eV, its largest part from the first step's extrapolations."], "uncertainty_of_the_calculation": {"band gap": "0.1 eV"}}}, "run_times": {"this_calculation": ["Our DFT code, G₀W₀@r²SCAN quasiparticle energies with their ground state, 3 runs (10 atoms): from 27 s (6 k-points, 686 bands, 100 eV screening cutoff) to 72 s (6 k-points, 734 bands, 105 eV screening cutoff) on 4 vCPUs (Intel Xeon), summing to 2.4 min.", "Our DFT code, G₀W₀@r²SCAN quasiparticle energies with their ground state, 2 runs (10 atoms): 11 s (3×3×3 k-mesh, 686 bands, 100 eV screening cutoff) and 26 s (6 k-points, 1,388 bands, 165 eV screening cutoff) on 16 vCPUs (AMD EPYC).", "Our DFT code, G₀W₀@r²SCAN quasiparticle energies with their ground state (10 atoms, 6 k-points, 2,686 bands, 260 eV screening cutoff): 43 s on 60 vCPUs (AMD EPYC).", "Our DFT code, r²SCAN+rVV10 single point with band energies, 2 runs (10 atoms, 36 k-points): 7 s (bands at 1 k-point) and 13 s (bands at 10 k-points) on 4 vCPUs (Intel Xeon).", "Our DFT code, r²SCAN single point, 2 runs (10 atoms): 12 s (36 k-points) and 30 s (144 k-points) on 4 vCPUs (Intel Xeon).", "Our DFT code, r²SCAN single point with band energies, 4 runs (10 atoms, 36 k-points): from 7 s (bands at 1 k-point) to 35 s (bands at 64 k-points) on 4 vCPUs (Intel Xeon), summing to 73 s.", "Our DFT code, r²SCAN+SOC single point with band energies (10 atoms, 36 k-points, with a search for the band edges over many further k-points): 11 s on 16 vCPUs (AMD EPYC)."]}}